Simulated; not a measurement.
{"formula": "Ca2HfO4", "space_group": "Pbam", "property": "point defect", "of": {"defect": "Li on Ca's site"}, "method": {"name": "DD-RSH-CAM supercell at one k-point, with the atoms held where r²SCAN left them after a search in PBEsol, and corrected for its size", "program": "VASP 6.6.1, with our DFT code for the band gap and the permittivities, and pydefect 0.10.1 for the correction", "known_error": "Four deep acceptors' levels were 0.4 to 1.2 eV deeper than measured."}, "notes": ["Charges from +1 to −1 were calculated, in a supercell of 84 atoms whose images lie 11.3 Å apart. There, at one mean-value k-point, away from Γ, VASP relaxed ten defect structures with PBEsol, and then, with r²SCAN, the best at each charge that the defect held. A relaxation stops, often at its first step in the second functional, once it is predicted to gain under 4 meV more in the first or 8 meV in the second, and that gain is counted. One that runs out of steps may have up to 50 meV left. The size correction (after Kumagai and Oba) uses a static permittivity of 12 to 23 by axis.", "VASP then ran DD-RSH-CAM on three of the defect's structures and on the perfect cell, with the atoms held. Those are the states that were stable in r²SCAN or might become so, and the hybrid hasn't tested any other charge. The valence-band top is the perfect cell's highest level, moved by r²SCAN's step from its k-point to the true top, and the gap of 7.0 eV is DD-RSH-CAM's by our DFT code. These values leave out spin–orbit coupling, which hardly changes the ground state's gap. DD-RSH-CAM's share of exact exchange falls from 100% at short range to 27% at long range, which is the inverse of the crystal's electronic permittivity, and is half way between at 0.3 Å. Where a band edge is made of d levels whose shell isn't full, DD-RSH-CAM's gap can be far too wide: by 1 to 3 eV in the monoxides from MnO to NiO (Liu et al., 2020, J. Phys.: Condens. Matter 32, 015502). In our tests it is 0.7 eV too wide in TiO₂, whose shell is empty, and in LiCoO₂, whose cobalt has no moment, it is 6.5 eV where HSE06 gives 4.2.", "This Li has no valence electron left to give once the defect's charge is −1, so at +1 the further holes are on the host's atoms. Only the nearest neighbours are listed, so longer bonds may be left out.", "The remaining notes are on the crystal's structure and ground state.", "The gap in r²SCAN is typically 20 to 30% too narrow, by our tests."], "caution": "Some of these results are doubtful; see the notes after them.", "values": {"host_band_gap_eV": 6.99, "stable_charges": [1, 0, -1], "transition_levels": [{"charges": "+1/0", "above_valence_band_eV": 1.67, "below_conduction_band_eV": 5.32}, {"charges": "0/-1", "above_valence_band_eV": 1.93, "below_conduction_band_eV": 5.07}]}, "structure": {"cell": {"a": 5.709, "b": 9.847, "c": 3.263}, "sites": [["Ca", "4g", 0.0668, 0.3195, 0], ["Hf", "2b", 0, 0, 0.5], ["O", "4g", 0.2278, 0.0444, 0], ["O", "4h", 0.1378, 0.8065, 0.5]], "relaxed_in": "r²SCAN", "starting_structure": "a calculated one from the Materials Project"}, "ground_state": {"method": "r²SCAN", "program": "our DFT code", "energy_above_hull_meV_per_atom": 3, "magnetic_order": "none"}, "notes_on_the_results": {"notes": ["As the Fermi level rises through the gap, the defect's charge goes from +1 to 0, then −1. (+1/0) lies 1.67 eV above the valence-band top and 5.32 eV below the conduction-band bottom. (0/−1) lies 1.93 eV above the valence-band top and 5.07 eV below the conduction-band bottom.", "Counting from the valence-band top, the study from r²SCAN's energies, in HSE06's gap of 5.5 eV, has (+1/0) unsettled at 0.34 eV; (0/−1) at 0.97 eV. That puts (0/−1) 4.50 eV below HSE06's conduction-band bottom. That study's energy at a charge of 0 isn't plain r²SCAN's, whose self-interaction tends to spread a carrier. The trapped hole's energy is taken from its orbital, as calculated in the same structure without that carrier.", "At a charge of −1, it has 7 O at 2.29 to 2.90 Å, where Ca had 7 O at 2.35 to 2.86 Å. At a charge of 0, with one unpaired electron and 77% of the atoms' spin on one O, it has 5 O at 2.12 to 2.32 Å, where Ca had 7 O at 2.35 to 2.86 Å (of which 2 O are now 2.85 to 3.14 Å away), and lies 0.6 Å off the site. At a charge of +1, it has 6 O at 2.00 to 2.48 Å, where Ca had 7 O at 2.35 to 2.86 Å (of which 1 O is now 3.37 Å away), and lies 0.4 Å off the site, and one O atom has moved 1.2 Å off its site, and two O have formed a bond of 1.53 Å.", "At a charge of +1, DD-RSH-CAM leaves a force of 1.5 eV/Å, net of any in the perfect cell, on an atom, so that state might gain up to some tenths of an eV by relaxing. With self-interaction taken out, the study in r²SCAN traps a hole 0.97 eV from the valence-band top, at a charge of 0. Methods can differ by half an eV or more on such a carrier, even on one structure.", "In the study in r²SCAN, the last hole at a charge of +1 is bound hardly more deeply, if at all, than one that traps itself in the perfect crystal, which gains 0.45 eV with its self-interaction avoided. So it may belong or pass to the host, and that charge may not be stable.", "The remaining notes are on the crystal's structure and ground state.", "Learned potentials relaxed some other structures of this formula and put them higher, and DFT didn't calculate them, so one may still be lower."]}, "run_times": {"this_property": ["Our DFT code, r²SCAN DFPT permittivity and Born charges with their ground state (14 atoms, 60 k-points, further k-points of its own for the field's response): 16 s on 16 vCPUs (AMD EPYC).", "Our DFT code, RPA@r²SCAN dielectric matrix at one q-point with its ground state (14 atoms, 4 k-points, 765 empty bands, 150 eV screening cutoff): 14 s on 16 vCPUs (Intel Xeon).", "Our DFT code, DD-RSH-CAM single point (14 atoms, 30 k-points): 35 s on 16 vCPUs (AMD EPYC).", "Our DFT code, DD-RSH-CAM's screened stand-in single point with band energies (14 atoms, 30 k-points, bands at 2 k-points): 51 s on 16 vCPUs (AMD EPYC).", "Our DFT code, r²SCAN single point (14 atoms, 60 k-points): 6 s on 4 vCPUs (AMD EPYC).", "Our DFT code, HSE06 single point with band energies (14 atoms, 30 k-points, bands at 2 k-points): 39 s on 16 vCPUs (AMD EPYC).", "Our DFT code, r²SCAN single point with band energies (14 atoms, 135 k-points, bands at 4 k-points): 11 s on 4 vCPUs (AMD EPYC).", "Our DFT code, r²SCAN DFPT Γ-point phonons, permittivity and Born charges with their ground state (14 atoms, 60 k-points, further k-points of its own for the field's response): 1.9 min on 4 vCPUs (Intel Xeon 6975P-C).", "pydefect, finite-size charge corrections, 21 runs: 2 to 4 s each on 4 vCPUs, summing to 53 s.", "Its runs, timed or not, include those on the perfect crystal, and the semilocal search for the defect's structures."]}}